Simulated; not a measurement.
{"formula": "Hg7P4Br6", "space_group": "P2_1/c", "property": "spin–orbit splittings at the band edges", "method": {"name": "r²SCAN with spin–orbit coupling", "program": "dft", "known_error": "In our tests on 11 semiconductors with no atom heavier than tellurium, r²SCAN's split-off energies were typically 5% under the measured ones (in Carrier and Wei, arXiv:cond-mat/0403409), while its gaps are usually too narrow, and its spin splittings have had only one test against measurement (Sakano et al., arXiv:1205.3005)."}, "notes": ["The bands, and so the gap, were made self-consistent with spin–orbit coupling, with no atom moved.", "The crystal has an inversion, which with time reversal keeps every level twofold, so no band's spins are split.", "Coordinates of k are in the reciprocal axes of the conventional cell.", "The remaining notes are on the crystal's structure and ground state.", "The gap in r²SCAN+rVV10 is typically 20 to 30% too narrow, by our tests."], "values": {"r²SCAN_gap_without_the_coupling_eV": 1.92, "r²SCAN_gap_with_the_coupling_eV": 1.91, "valence_top_at": "near k = (0.44, 0, 0.23)", "conduction_bottom_at": "near k = (0.23, 0, −0.01)", "valence_spin_splitting_meV": 0, "valence_spin_splitting_coefficient_α_eV_Å": 0, "conduction_spin_splitting_meV": 0, "conduction_spin_splitting_coefficient_α_eV_Å": 0}, "structure": {"cell": {"a": 6.066, "b": 19.859, "c": 7.593, "beta": 104.43}, "sites": [["Hg", "2a", 0, 0, 0], ["Hg", "4e", 0.0897, 0.2347, 0.1842], ["Hg", "4e", 0.226, 0.5853, 0.9883], ["Hg", "4e", 0.4939, 0.6373, 0.5812], ["P", "4e", 0.1244, 0.1775, 0.9115], ["P", "4e", 0.1452, 0.6021, 0.6633], ["Br", "4e", 0.1863, 0.11, 0.4197], ["Br", "4e", 0.3613, 0.712, 0.1999], ["Br", "4e", 0.4012, 0.5194, 0.2803]], "relaxed_in": "r²SCAN+rVV10", "starting_structure": "a calculated one from the Materials Project"}, "ground_state": {"method": "r²SCAN+rVV10", "program": "dft", "energy_above_hull_meV_per_atom": 0, "magnetic_order": "none"}, "notes_on_the_results": {"notes": ["Without the coupling, neither edge is a threefold level that lies clear of the other bands, so no split-off energy is given."]}, "run_times": {"this_property": ["r²SCAN single point (34 atoms, 12 k-points): 30 s on 4 vCPUs (AMD EPYC).", "r²SCAN single point (34 atoms, 40 k-points): 32 s on 16 vCPUs (AMD EPYC).", "r²SCAN single point with band energies, 4 runs (34 atoms, 12 k-points): from 23 s (bands at 17 k-points) to 41 s (bands at 46 k-points) on 16 vCPUs (AMD EPYC), summing to 2.0 min.", "r²SCAN+SOC single point with band energies (34 atoms, 12 k-points, with a search for the band edges over many further k-points): 70 s on 16 vCPUs (AMD EPYC).", "Together these used 61 vCPU-minutes."]}}